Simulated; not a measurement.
{"formula": "CeOs4As12", "space_group": "Im-3", "property": "magnetic moments under pressure", "method": {"name": "r²SCAN, from cells of slightly less and more volume with the shape and atoms relaxed, at 0 K", "program": "dft", "known_error": "In our tests of r²SCAN on three strongly magnetic metals, the net moment's fall with pressure was within 12% of the measured one in two of them, but three times too small in YFe₂, and in 29 crystals whose d ln m/d ln V was 1 or more, another meta-GGA found no magnetic order in half, and typically differed by a factor of two in the rest."}, "notes": ["The values leave out spin–orbit coupling.", "The remaining notes are on the crystal's structure and ground state.", "r²SCAN leaves the 4f electron of trivalent Ce at the Fermi level, which can make an insulator a metal. A partly filled 4f shell has several states in r²SCAN, and a calculation can end in one that is up to 0.1 eV per atom above the lowest.", "r²SCAN can give a metal moments that are too large, or that the real one lacks, and can choose the wrong order."], "structure": {"cell": {"a": 8.557}, "sites": [["Ce", "2a", 0, 0, 0], ["Os", "8c", 0.25, 0.25, 0.25], ["As", "24g", 0, 0.1488, 0.3476]], "relaxed_in": "r²SCAN", "starting_structure": "a calculated one from the Materials Project"}, "values": {"log_moment_slope_with_log_volume": 1.67, "hydrostatic_bulk_modulus_GPa": 145}, "ground_state": {"method": "r²SCAN", "program": "dft", "energy_above_hull_meV_per_atom": 0, "magnetic_order": "antiferromagnetic"}, "notes_on_the_results": {"notes": ["With 2% less and more volume (steps of 0.02 in ln V), and the shape and atoms relaxed, in the same magnetic order, the pressure changes by +3.04 and −2.76 GPa, which is a bulk modulus of 145 GPa.", "The integral of the spin density's size, which is 0.06 μB per atom, changes by −3.58% when squeezed and by +3.11% when stretched, so d ln m/d ln V is 1.67.", "The remaining notes are on the crystal's structure and ground state.", "Spin–orbit coupling takes the ground state's density of states at the Fermi level from 0.15 to 0.28 per eV per atom."]}, "run_times": {"this_property": ["r²SCAN relaxation in a fixed cell, 3 runs (34 atoms, 128 k-points, spin-polarised, 3 steps): 2.2 to 3.3 min each on 16 vCPUs (AMD EPYC), summing to 8.5 min."]}}